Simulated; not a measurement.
{"formula": "La4InGe", "space_group": "P2_1/m", "property": "magnetic ground state among collinear orders", "method": {"name": "r²SCAN", "program": "dft", "known_error": "On metals with no moment on V to Ni or in an f shell in our tests, it told rightly whether a magnet has a net moment or is an antiferromagnet in 4 of 7, gave moments to 7 of 18 that have no magnetic order, and made weak magnets' moments several times too large. Its competing phases and elements may have used any of our builds. Put on one zero, their energies agreed within 0.13 meV per atom in nine of ten, but about one magnetic run in fifty ended in another state."}, "notes": ["The moments are spins alone, and a site's is that within a sphere whose radius is about 0.4 of its atom's shortest bond.", "A label such as La2 counts that element's sites, in the structure's order.", "The polarisation is averaged over about 0.1 eV.", "r²SCAN can give a metal moments that are too large, or that the real one lacks, and can choose the wrong order."], "caution": "Some of these results are doubtful; see the notes after them.", "structure": {"cell": {"a": 6.01, "b": 7.087, "c": 9.155, "beta": 100.68}, "sites": [["La", "2e", 0.1639, 0.25, 0.0471], ["La", "2e", 0.8021, 0.25, 0.6286], ["La", "4f", 0.3331, 0.5206, 0.7418], ["In", "2e", 0.226, 0.25, 0.4169], ["Ge", "2e", 0.6586, 0.25, 0.9503]], "relaxed_in": "r²SCAN", "starting_structure": "a calculated one from the Alexandria database"}, "values": {"magnetic_order": "ferromagnetic", "kind_of_order_is_decided_in_this_method": true, "net_moment_μB_per_formula_unit": 0.54, "magnetisation_T": 0.033, "site_moments_μB": {"La2": 0.06, "La3": 0.12, "Ge": -0.03}, "spin_polarisation_at_fermi_level_percent": 27, "list_of_orders": [{"order": "parallel spins", "energy_meV_per_magnetic_atom": 0}, {"order": "spins opposed in all of the La2–La2 pairs at 5.08 Å and none at 7.65 Å (0.2 μB on La)", "energy_meV_per_magnetic_atom": 11.8}, {"order": "spins opposed in all of the La2–La2 pairs at 5.08 Å and all at 7.65 Å (0.2 μB on La)", "energy_meV_per_magnetic_atom": 12.3}, {"order": "no moments", "energy_meV_per_magnetic_atom": 28}]}, "ground_state": {"method": "r²SCAN", "program": "dft", "energy_above_hull_meV_per_atom": 44}, "notes_on_the_results": {"notes": ["By their coarse meshes of k-points, the list's energies can be several meV off.", "This is the lowest state found from 12 collinear starts. The list's distances and energies, per magnetic atom, are from rougher runs with fewer k-points, on the structure relaxed from parallel spins. With the two compared states relaxed and with the full k-points, the best other state lies 10.8 meV per magnetic atom higher. The atoms that count as magnetic here are half of the La."]}}